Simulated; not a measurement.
{"step": "Al(EtCp)* → Al* + (EtCp)*", "abbreviations": {"EtCp": "ethylcyclopentadienyl, C7H9"}, "face": "RuAl(110)", "about": "Part of a network of reactions for the thermal atomic layer deposition of RuAl on itself. The slab was cut from the crystal at rev-vdW-DF2's lattice (a = 2.993 Å), and is 6.3 Å thick, with its lowest 50% of atoms held and Al and Ru outermost. In rev-vdW-DF2 its surface energy is 42% above that of the lowest face that was tried, (100), at chemical potentials midway between those of the film's equilibria with its two neighbouring solids. In rev-vdW-DF2's tests of this slab with Cl, CO and an adatom, a finer k-mesh than the energies' moved an energy of adsorption by up to 0.007 eV (0.4%), a wider cell (where the site was the same) by 0.01 eV (0.6%), and more held layers by 0.05 eV (2.7%), where the percentages are of those energies' mean size. The clean slab has no moment in rev-vdW-DF2, but r²SCAN+rVV10 has a magnetic state that is 1 meV an atom lower, which isn't used.", "method": "Plane-wave PAW DFT in our DFT code. rev-vdW-DF2 made the structures and vibrations, from starts that learned potentials proposed, and r²SCAN+rVV10, optB88-vdW and RPBE are single points on those structures. optB88-vdW is close kin to rev-vdW-DF2, so their agreement shows little, and RPBE has no dispersion, so it binds large fragments too weakly. A star marks what is adsorbed. Each fragment is alone in its cell on a clean face, where a film that grows is crowded and rough. Energies are electronic, with no zero-point energy unless they say so. The slab is Al32Ru32, with its lowest 32 atoms held, in a cell of 1.01 nm² by 25 Å, with a dipole correction. Its k-mesh is 2×2 shifted for structures and 3×3 for energies, which are extrapolated from a Gaussian smearing of 0.2 eV. Each energy had a search for lower electronic states. rev-vdW-DF2's also tested for a magnet, and the other methods have spin only where it found one. Wavenumbers are with the slab held still, so by the reduced mass the stretch of a bond to one of its atoms is too low, by up to about half where that atom is much the lighter. Reactants and products are each at their lowest found, and apart, from runs that aren't among those timed here. Free molecules and solids were relaxed in rev-vdW-DF2 too, in cells and meshes of their own, and each method has one cutoff for them and the slab. Atoms count as bonded within 1.22 times the sum of their covalent radii plus 0.1 Å, and hollows of different stacking aren't told apart.", "search": "The learned potential PET-MAD began 32 scans, and refined the lowest, which it also tried at 24 other places. Another learned potential climbed from 32 copies of the lowest tops. DFT tried 4 of the lowest paths, and a lower one may exist. Moves between sites and conformers are taken to be faster than the step. One calculator jumped between all these structures, which is the likely cause of any warning on its trajectory's energy.", "known_errors": ["Against 15 barriers of small molecules on Ru, Rh, Ir and NiAl, derived from measurements (three are those of functionals that match molecular beams, one of them RPBE), the mean absolute error was 0.41 eV (46% of the mean size) in rev-vdW-DF2, 0.50 (55%) in r²SCAN+rVV10, 0.35 (39%) in optB88-vdW and 0.16 (18%) in RPBE. On average rev-vdW-DF2 put the 7 from the gas 0.56 eV (77%) too low, the 5 splittings on the surface 0.29 eV (31%) too low and the 3 recombinations 0.28 eV (22%) too high. In rev-vdW-DF2, 29 differences between them of over 0.2 eV (0.87 on average) were 58% off, and 86% had the right sign. So rev-vdW-DF2 missed our pass mark (0.2 eV and 25%, with differences under 50% off and 85% right in sign). RPBE met it. Trends between faces are barely tested. No measured case had a halogen, a precursor or a large ligand, or was on Mo or a silicide.", "In all 26 whole reactions that were checked against tabulated enthalpies (of metal halides, carbonyls and RuO₄), all four methods put the way from the gaseous precursor to the film too far uphill, by a mean 1.6 to 1.9 eV a molecule (47% to 57% of the mean size). Their spread doesn't show this error, and how it's shared among the steps is unknown.", "A random 162 steps were searched again on PET-MAD alone, about three times as hard and from another seed. In rev-vdW-DF2 its top was over 0.1 eV lower (about 14% of a typical barrier) in 24, and that much higher in 11. Only 10 of the lower ones were converged saddles that lead to the products, and those were at most 0.5 eV lower.", "As a test of the program alone, VASP made r²SCAN+rVV10 single points on the same structures for 1099 steps of smaller fragments without spin. Its barriers differed from our DFT code's by a mean 0.004 eV (0.6% of their mean size), and by at most 0.03."], "outcome": "The top is a saddle that was converged on DFT's forces, with a negative curvature along its mode. DFT relaxations from its two sides gave the structures before and after it. Those could stop at 0.05 eV/Å, so either may be a shelf and no true minimum. It's the highest point of a path of several stages, not all of which DFT followed.", "top_above_the_reactants_eV": {"rev-vdW-DF2": 0.54, "r²SCAN+rVV10": 0.73, "optB88-vdW": 0.58, "RPBE": 1.03, "range": "0.49 eV, 68% of their mean size (0.19 eV without RPBE)"}, "top_above_the_free_molecule_eV": {"rev-vdW-DF2": -2.69, "r²SCAN+rVV10": -3.02, "optB88-vdW": -2.62, "RPBE": -1.06, "range": "1.96 eV, 83% of their mean size (0.40 eV without RPBE)", "signs": "agree"}, "reaction_energy_eV": {"rev-vdW-DF2": -0.32, "r²SCAN+rVV10": -0.3, "optB88-vdW": -0.12, "RPBE": 0.41, "range": "0.73 eV, 254% of their mean size (0.20 eV without RPBE)", "signs": "differ, but only by RPBE's"}, "rates": {"about": "By transition-state theory, at kT/h over the highest in free energy of the top and the two sides, with no tunnelling, diffusion or count of equivalent paths. Where two fragments meet, a constant is per site, and is to be multiplied by both coverages. The adsorbate's atoms vibrate harmonically on a rigid slab, with imaginary modes and those under 50 cm⁻¹ raised to that, which understates the entropy of what is loosely bound.", "°C": [200, 300, 400], "forward": {"rev-vdW-DF2_zero_point_change_to_the_top_eV": -0.09, "rev-vdW-DF2_prefactor_over_the_top_at_300_°C_per_s": "2.0e+12", "log10_rate_constant_per_s": {"rev-vdW-DF2": [7.5, 8.4, 9.0], "r²SCAN+rVV10": [5.5, 6.7, 7.6], "optB88-vdW": [7.1, 8.0, 8.7], "RPBE": [2.2, 4.0, 5.3], "range": [5.3, 4.4, 3.7], "range_without_RPBE": [2.0, 1.7, 1.4]}}, "backward": {"rev-vdW-DF2_zero_point_change_to_the_top_eV": -0.04, "rev-vdW-DF2_prefactor_over_the_top_at_300_°C_per_s": "3.0e+13", "log10_rate_constant_per_s": {"rev-vdW-DF2": [4.7, 6.3, 7.4], "r²SCAN+rVV10": [2.8, 4.8, 6.1], "optB88-vdW": [6.4, 7.7, 8.6], "RPBE": [7.1, 8.3, 9.1], "range": [4.3, 3.5, 3.0], "range_without_RPBE": [3.6, 2.9, 2.5]}}, "from_the_gas": {"about": "Of an ideal gas that is trapped at every collision, and then either leaves or takes this step, on 15 sites a nm².", "collisions_per_site_and_s_at_10_Pa": [7400.0, 6700.0, 6200.0], "log10_chance_per_collision": {"rev-vdW-DF2": [0.0, 0.0, 0.0], "r²SCAN+rVV10": [0.0, 0.0, 0.0], "optB88-vdW": [0.0, 0.0, 0.0], "RPBE": [0.0, 0.0, 0.0], "range": [0.0, 0.0, 0.0], "range_without_RPBE": [0.0, 0.0, 0.0]}}}, "in_rev-vdW-DF2": {"apart": {"Al(EtCp)*": "Al to 2 Al and 2 Ru", "Al*": "Al to 2 Al and 2 Ru", "(EtCp)*": "C to 1 Ru (×3); C to 1 Al and 1 Ru (×2)"}, "along_the_path": {"before": {"eV_against_the_top_on_the_structures_mesh": -0.21, "parting_Al1–C16_Å": 2.17, "bonded": "Al to 2 Al and 2 Ru; C to 1 Ru"}, "top": {"eV_against_the_top_on_the_structures_mesh": 0.0, "parting_Al1–C16_Å": 2.7, "bonded": "Al to 2 Al and 2 Ru; C to 1 Ru"}, "after": {"eV_against_the_top_on_the_structures_mesh": -0.11, "parting_Al1–C16_Å": 3.25, "bonded": "Al to 2 Al and 2 Ru; C to 1 Ru; C to 1 Al and 1 Ru; H to 1 Ru"}}, "at_the_top": {"bonds_to_the_slab_Å": {"Al1–Ru(s)": [2.38, 2.44], "Al1–Al(s)": [2.73, 2.92], "C10–Ru(s)": [2.26]}, "own_bonds_Å": {"C2–C6": 1.52, "C6–C9": 1.49, "C9–C10": 1.44, "C10–C12": 1.46, "C12–C14": 1.41, "C9–C16": 1.41, "C14–C16": 1.43}, "bader_charge_e": 0.61, "bader_charges_e": {"Al1": 1.07, "C2": 0.03, "C6": 0.05, "C9": -0.04, "C10": -0.14, "C12": -0.19, "C14": -0.07, "C16": -0.18}, "work_function_eV": {"clean": 4.91, "with_it": 4.12}, "d_band_centre_of_the_bonded_atoms_when_clean_eV": -0.83, "largest_move_of_a_slab_atom_Å": 0.1, "wavenumbers_cm-1": "54i 56 74 103 115 130 144 200 213 224 256 303 311 419 558 580 597 685 720 741 752 795 832 890 967 971 1010 1033 1041 1044 1147 1188 1204 1276 1315 1327 1347 1362 1366 1438 1443 1449 2513 2858 2921 2928 2987 3014 3037 3056 3126", "structure_Å": "Al1 0.00 0.00 1.82; C2 -1.16 2.93 3.97; H3 -0.29 2.46 3.47; H4 -0.91 3.99 4.11; H5 -1.26 2.47 4.97; C6 -2.43 2.77 3.16; H7 -2.28 3.28 2.16; H8 -3.26 3.34 3.61; C9 -2.88 1.37 2.91; C10 -4.13 1.03 2.28; H11 -5.00 1.68 2.42; C12 -4.26 -0.42 2.33; H13 -5.22 -0.96 2.24; C14 -3.10 -0.94 2.94; H15 -2.89 -1.99 3.12; C16 -2.26 0.16 3.29; H17 -1.41 0.09 3.98; Al(s) -1.53 1.24 -0.08; Al(s) 1.96 -1.20 0.01; Ru(s) 1.08 1.28 0.05; Ru(s) -0.68 -1.29 -0.07; Ru(s) -4.12 1.27 0.03"}}, "notes": ["No barrier was sought between the gas and its adsorbed state."], "run_times": ["a search for a fragment's poses with the learned potential PET-MAD (81 atoms): 445 s on 16 vCPUs (Intel Xeon).", "a search for a step's saddles with the learned potential PET-MAD (81 atoms): 2,197 s on 16 vCPUs (AMD EPYC).", "rev-vdW-DF2 search for a saddle and its ends in our DFT code, with the learned potential PET-MAD choosing the steps, 2 runs (81 atoms): 319 to 1,183 s each on 16 vCPUs (AMD EPYC, Intel Xeon).", "rev-vdW-DF2 relaxation of a slab in our DFT code (64 atoms): 22 s on 16 vCPUs (AMD EPYC).", "rev-vdW-DF2 single point on a slab in our DFT code, with a search for lower electronic states, 3 runs (64 to 81 atoms): 15 to 615 s each on 16 vCPUs (AMD EPYC, Intel Xeon).", "r²SCAN+rVV10 single point on a slab in our DFT code, with a search for lower electronic states, 2 runs (64 to 81 atoms): 95 to 202 s each on 16 vCPUs (AMD EPYC, Intel Xeon).", "optB88-vdW single point on a slab in our DFT code, with a search for lower electronic states, 2 runs (64 to 81 atoms): 29 to 39 s each on 16 vCPUs (AMD EPYC).", "RPBE single point on a slab in our DFT code, with a search for lower electronic states, 2 runs (64 to 81 atoms): 24 to 38 s each on 16 vCPUs (AMD EPYC).", "searches for saddles and their ends with a learned potential, and not DFT (81 atoms): 29 s on one shared H100.", "rev-vdW-DF2 force constants of an adsorbate by finite differences in our DFT code, 3 runs (81 atoms): 343 to 711 s each on 16 vCPUs (AMD EPYC, Intel Xeon)."]}